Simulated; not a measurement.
{"formula": "CsLuFeO3", "space_group": "Cmcm", "property": "band gap", "method": {"name": "HSE06, without phonons or spin–orbit coupling", "program": "dft", "known_error": "In our tests on 44 magnetic insulators of 3d metals, HSE06 missed the measured gap, mostly an edge of absorption, by 0.7 eV on average, and was usually too wide."}, "notes": ["Whether the gap is direct is judged in the zone of the magnetic cell, which is twice as large as the crystal's primitive cell and folds its bands.", "Excitations within a partly filled d shell can absorb light far below this gap.", "The remaining notes are on the crystal's structure and ground state.", "r²SCAN+U can choose the wrong magnetic order, or give one to a crystal that really has none."], "caution": "The crystal's structure or ground state is in some doubt; see the notes after the results.", "values": {"band_gap_eV": 2.51, "gap_type": "direct", "least_direct_gap_eV": 2.51, "sizes_of_the_largest_moments_within_atomic_spheres_μB": {"Fe": 3.22}}, "structure": {"cell": {"a": 3.516, "b": 13.501, "c": 8.985}, "sites": [["Cs", "4c", 0, 0.2708, 0.25], ["Lu", "4a", 0, 0, 0], ["Fe", "4c", 0, 0.5398, 0.25], ["O", "4c", 0, 0.9632, 0.25], ["O", "8f", 0, 0.4001, 0.5511]], "relaxed_in": "r²SCAN+U (U = 2.5 eV on Fe)", "starting_structure": "a calculated one from the Open Quantum Materials Database"}, "ground_state": {"method": "r²SCAN+U", "program": "dft", "energy_above_hull_meV_per_atom": 180, "band_gap_eV": 1.92, "magnetic_order": "antiferromagnetic"}, "notes_on_the_results": {"notes": ["The remaining notes are on the crystal's structure and ground state.", "Started from a learned potential's guess instead, DFT relaxes the crystal into another form, with space group Cmcm and 18.13 Å³ per atom, which is 61 meV per atom lower, and which the energy above the hull doesn't count."]}, "run_times": {"this_property": ["HSE06 single point with band energies (24 atoms, 20 k-points, bands at 7 k-points, spin-polarised): 71 s on 16 vCPUs (Intel Xeon)."]}}